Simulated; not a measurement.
{"formula": "NiPt(CN)6", "space_group": "Fm-3m", "property": "relaxed structure and formation energy", "method": {"name": "r²SCAN", "program": "dft", "known_error": "On compounds other than oxides and halides in our tests, it missed measured formation enthalpies by 0.06 eV per atom and volumes by 1.6% on average. Its competing phases and elements may have used one too. Put on one zero, their energies agreed within 0.13 meV per atom in nine of ten, but about one magnetic run in fifty ended in another state."}, "notes": ["A learned potential took the relaxation's first steps, and DFT finished it. No distortion of lower symmetry was looked for, except any that an order of spins or orbitals brings, so the crystal may be unstable against one.", "The values with spin–orbit coupling rest on a further run, with no atom moved and the spins started along c. All the others leave it out.", "The hull is built from a list of measured and predicted phases of these elements, in the same method. Most of those were relaxed by a learned potential and then loosely by DFT, which in a few left the potential's cell as it was.", "In our tests the cohesive energies of 22 transition metals missed by 0.4 eV per atom on average, and a compound carries its elements' errors in proportion.", "Our list of phases has no other structure of this formula, so none was compared.", "The relaxed crystal is itself among the listed phases, one from the Materials Project.", "Its gap is called direct or indirect in the zone of the magnetic cell, which is twice as large as the crystal's primitive cell and folds its bands.", "r²SCAN can choose the wrong magnetic order, or give one to a crystal that really has none."], "caution": "Some of these results are doubtful; see the notes after them.", "structure": {"cell": {"a": 10.404}, "sites": [["Ni", "4a", 0, 0, 0], ["Pt", "4b", 0.5, 0.5, 0.5], ["C", "24e", 0.3068, 0, 0], ["N", "24e", 0.1963, 0, 0]], "relaxed_in": "r²SCAN", "before_relaxation": {"source": "a calculated one from the Materials Cloud three-dimensional crystals database, as copied in the data set Massive Atomic Diversity", "space_group": "Fm-3m", "cell": {"a": 10.318}, "sites": [["Ni", "4a", 0, 0, 0], ["Pt", "4b", 0.5, 0.5, 0.5], ["C", "24e", 0.3062, 0, 0], ["N", "24e", 0.1938, 0, 0]]}}, "values": {"formation_energy_eV_per_atom": 0.323, "energy_above_hull_meV_per_atom": 349, "cohesive_energy_eV_per_atom": 5.73, "band_gap_eV": 3.76, "gap_is_direct": true, "least_direct_gap_eV": 3.76, "density_g_per_cm3": 2.42, "volume_Å3_per_atom": 20.11, "magnetic_order": "antiferromagnetic", "kind_of_order_is_decided_in_this_method": true, "net_moment_μB_per_formula_unit": 0.0, "formation_energy_with_spin_orbit_eV_per_atom": 0.32, "band_gap_with_spin_orbit_eV": 3.71, "dimensions_of_bonding": 3, "is_polar": false, "nearest_neighbours_Å": {"C–N": 1.15, "Pt–C": 2.01, "Ni–N": 2.04}, "neighbours": {"Ni": "6 N at 2.04 Å [NiN₆ octahedron]", "Pt": "6 C at 2.01 Å [PtC₆ octahedron]", "C": "1 N at 1.15 Å and 1 Pt at 2.01 Å (N–C–Pt 180°)", "N": "1 C at 1.15 Å and 1 Ni at 2.04 Å (C–N–Ni 180°)"}, "lowest_mixture_of_other_formulas": [{"formula": "N2", "space_group": "Pa-3", "share_of_atoms": 0.429, "formation_energy_eV_per_atom": -0.016, "structure_is_from": "the Materials Project"}, {"formula": "C", "share_of_atoms": 0.429}, {"formula": "NiPt", "space_group": "P4/mmm", "share_of_atoms": 0.143, "formation_energy_eV_per_atom": -0.132, "structure_is_from": "the Materials Project"}], "energy_above_that_mixture_meV_per_atom": 349}, "notes_on_the_results": {"notes": ["The formation energy is relative to ferromagnetic fcc Ni, fcc Pt, graphite and N₂ molecules.", "The spins lie 7.4 Å or more apart and hardly couple, so they would be paramagnetic at all but the lowest temperatures.", "Without a U, the gap in r²SCAN of a compound with moments on an open d shell can be several times too narrow."]}, "run_times": {"relaxation_and_ground_state": ["r²SCAN single point, 8 runs: from 4 s (14 atoms, 3×3×3 k-mesh, light settings) to 20 s (28 atoms, 32 k-points, spin-polarised, light settings) on 4 vCPUs, summing to 92 s.", "r²SCAN single point (28 atoms, 32 k-points, spin-polarised, light settings): 10 s on 16 vCPUs (AMD EPYC).", "r²SCAN relaxation (14 atoms, 4×4×4 k-mesh, spin-polarised, 6 steps): 17 s on 4 vCPUs (Intel Xeon Platinum 8488C).", "r²SCAN single point with band energies, 2 runs (28 atoms, 64 k-points, spin-polarised): 3 s (bands at 27 k-points) and 3 s (bands at 31 k-points) on one H100 GPU.", "r²SCAN single point with band energies (28 atoms, 16 k-points, bands at 9 k-points, spin-polarised): 17 s on 4 vCPUs (Intel Xeon 6975P-C).", "r²SCAN+SOC single point with band energies (28 atoms, 16 k-points, bands at 9 k-points): 14 min on 4 vCPUs (Intel Xeon Platinum 8375C).", "Together these used 67 vCPU-minutes and 7 s of an H100."]}}